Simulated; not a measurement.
{"formula": "K2SiO2(NH2)2", "space_group": "P2_1/c", "property": "Seebeck coefficient against doping and temperature", "of": {"carriers": "holes"}, "method": {"name": "Boltzmann equation at a constant relaxation time, on r²SCAN's bands with spin–orbit coupling", "program": "The DFT code and BoltzTraP2 26.3.1", "known_error": "In our only tests with gaps over 1 eV in r²SCAN, on three oxides and TiCoSb, whose gaps reach 2.2 eV, it fell short of all 14 measured coefficients, typically by a third. Our checks add no k-points between the lines that a note describes, so a value can occasionally be off by several times what they show, above all where many bands cross near an edge, as in a supercell."}, "notes": ["Each mass is that of one parabolic band with as many holes and the same conductivity or Seebeck coefficient.", "The values without an axis are for grains of all orientations side by side. In so low a symmetry the axes are the conductivity's principal ones, which are found anew at each doping and temperature.", "While one sign of carrier conducts, the coefficient depends on how the relaxation time changes with energy, and not on its length. The second set of values has scattering in proportion to the density of states, which in doped crystals missed measurements by more, nearly always falling short, and sometimes had the wrong sign.", "Doping only moves the Fermi level in the static crystal's bands, which is crude at 10²¹ per cm³. Phonon drag and polarons are left out, and whether the crystal can be so doped or so heated isn't calculated.", "The remaining notes are on the crystal's structure and ground state.", "The gap in r²SCAN is typically 20 to 30% too narrow, by our tests."], "caution": "Some of these results are doubtful; see the notes after them.", "values": {"net_doping_per_cm3": [1e+18, 1e+19, 1e+20, 1e+21], "seebeck_coefficient_microvolt_per_K": {"300 K": [796, 598, 399, 200], "600 K": [837, 639, 440, 240], "900 K": [854, 655, 457, 256]}, "seebeck_coefficient_with_scattering_by_density_of_states_microvolt_per_K": {"300 K": [798, 599, 402, 210], "600 K": [871, 672, 474, 277], "900 K": [893, 694, 496, 297]}, "seebeck_coefficient_by_axis_microvolt_per_K": {"best conducting": {"300 K": [789, 591, 392, 193], "600 K": [830, 632, 433, 234], "900 K": [852, 653, 454, 255]}, "second": {"300 K": [800, null, null, null], "600 K": [null, null, null, null], "900 K": [null, null, null, null]}, "third": {"300 K": [804, 606, 407, 206], "600 K": [839, 641, 442, 241], "900 K": [854, 655, 457, 256]}}, "conductivity_over_relaxation_time_1e18_per_ohm_m_s": {"300 K": [0.0017, 0.017, 0.17, 1.6], "600 K": [0.0012, 0.012, 0.12, 1.1], "900 K": [0.00097, 0.0096, 0.096, 0.93]}, "conductivity_over_relaxation_time_by_axis_1e18_per_ohm_m_s": {"best conducting": {"300 K": [0.0023, 0.023, 0.22, 2.1], "600 K": [0.0015, 0.015, 0.15, 1.4], "900 K": [0.0012, 0.012, 0.12, 1.1]}, "second": {"300 K": [0.0016, null, null, null], "600 K": [null, null, null, null], "900 K": [null, null, null, null]}, "third": {"300 K": [0.0012, 0.012, 0.12, 1.1], "600 K": [0.00089, 0.0089, 0.088, 0.84], "900 K": [0.00072, 0.0072, 0.072, 0.69]}}, "fermi_level_below_the_valence_band_top_eV": {"300 K": [-0.19, -0.13, -0.07, -0.01], "600 K": [-0.43, -0.31, -0.19, -0.06], "900 K": [-0.67, -0.49, -0.31, -0.13]}, "conductivity_mass_in_electron_masses": {"300 K": [17, 17, 17, 18], "600 K": [24, 24, 24, 25], "900 K": [29, 29, 29, 30]}, "seebeck_mass_in_electron_masses": {"300 K": [10, 10, 10, 9.6], "600 K": [7.2, 7.2, 7.1, 6.7], "900 K": [5.4, 5.4, 5.4, 5.1]}, "highest_power_factor_over_relaxation_time_1e10_W_per_m_K2_s": {"300 K": 6.3, "600 K": 6.5, "900 K": 6.1}, "doping_at_that_power_factor_per_cm3": {"300 K": 1e+21, "600 K": 1e+21, "900 K": 1e+21}, "seebeck_coefficient_at_that_power_factor_microvolt_per_K": {"300 K": 200, "600 K": 240, "900 K": 256}, "gap_of_these_bands_eV": 4.67}, "structure": {"cell": {"a": 6.621, "b": 9.942, "c": 7.582, "beta": 90.99}, "sites": [["K", "4e", 0.1523, 0.0647, 0.3403], ["K", "4e", 0.163, 0.6941, 0.5241], ["Si", "4e", 0.2885, 0.0768, 0.7543], ["O", "4e", 0.1016, 0.1661, 0.6816], ["O", "4e", 0.2803, 0.5792, 0.2001], ["N", "4e", 0.2857, 0.0951, 0.9863], ["N", "4e", 0.4734, 0.6384, 0.813], ["H", "4e", 0.246, 0.1878, 0.0327], ["H", "4e", 0.4124, 0.0687, 0.0552], ["H", "4e", 0.4449, 0.6219, 0.9432], ["H", "4e", 0.4483, 0.7378, 0.7872]], "relaxed_in": "r²SCAN", "starting_structure": "a calculated one from the Materials Project"}, "ground_state": {"method": "r²SCAN", "program": "dft", "energy_above_hull_meV_per_atom": 0, "magnetic_order": "none"}, "notes_on_the_results": {"notes": ["The holes are so heavy that they may hop rather than move in bands, which the calculation assumes.", "The bands have a gap of 4.67 eV, against a gap of 4.67 eV without spin–orbit coupling.", "Within 0.3 eV of their top, the valence bands have maxima at the zone-boundary point k = (0.5, 0, 0) (one valley), at Γ (one valley, 0.05 eV lower) and at the zone-boundary point k = (0, 0, 0.5) (one valley, 0.10 eV lower). Here k is in the reciprocal axes of the conventional cell. Valleys with a barrier of under 15 meV between them count as one. Where two bands cross, the interpolation can make the crossing look like a valley.", "The sums count the calculated bands' states within 1.2 eV of the band edges, with BoltzTraP2's limit on the Fermi function's argument (fd._FD_XMAX) set to 60. For the second set, our script finds the mean squared velocity at each energy in bins of 0.005 meV, on up to eight randomly shifted k-meshes.", "BoltzTraP2 interpolated the bands from 576 k-points that symmetry leaves distinct, and misses further points near the edges by about 1 meV. The crystal's lattice planes lie up to 9.9 Å apart, so each k-point near a band edge was put on a line of 16 across the zone, at right angles to those planes. As a check, the sums were repeated with lines of half as many, and with a Fourier series that is smoother from one line to the next, each time with other random shifts. That changes the given tables of Seebeck coefficients and conductivities by 5% or less, with a coefficient's size taken as at least 86 μV/K and at most 500. Any that it changes by over 5%, or doesn't give, is null, as is an axis's coefficient wherever its conductivity is. So is any mass or power factor that rests on one, or itself changes by over 10%, or whose best doping isn't settled.", "The highest power factor is sought among the dopings of 10¹⁷ to 10²¹ per cm³ that give the coefficient the carriers' own sign, and leave the Fermi level within 0.5 eV of the gap. At 300, 600 and 900 K it is still rising at one of those limits."]}, "run_times": {"this_property": ["r²SCAN+SOC single point with band energies, 3 runs (44 atoms, 24 k-points): from 45 s (bands at 32 k-points) to 1.8 min (bands at 85 k-points) on 16 vCPUs (Intel Xeon), summing to 3.6 min.", "r²SCAN+SOC single point with band energies, 3 runs (44 atoms, 24 k-points, bands at 153 k-points): 4.5 to 8.3 min each on 16 vCPUs (Intel Xeon), summing to 18 min.", "BoltzTraP2, band interpolation and Boltzmann transport, 3 runs (44 atoms, 21 bands): from 27 s to 32 s (both of those: 576 irreducible k-points) on 4 vCPUs (AMD EPYC), summing to 89 s.", "BoltzTraP2, band interpolation and search for valleys (44 atoms, 21 bands, 123 irreducible k-points): 3 s on 4 vCPUs (AMD EPYC).", "Together these used 5.8 vCPU-hours."]}}